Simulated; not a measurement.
{"formula": "La5Pb3", "space_group": "P6_3/mcm", "property": "phonon-limited electrical resistivity", "method": {"name": "An attempt at harmonic phonons and their coupling to each spin's electrons by linear response in PBEsol, without spin–orbit coupling", "program": "dft", "known_error": "It leaves out magnons and disorder of the spins, and in our tests it gave 0.24 to 0.79 times the measured resistivities of seven magnets that are ordered at 300 K, and Fe's current a polarisation of 21%, against 77% measured in a film (arXiv:2412.20531)."}, "notes": ["It's in PBEsol since we don't run r²SCAN's linear response on magnets.", "The remaining notes are on the crystal's structure and ground state.", "r²SCAN can give a metal moments that are too large, or that the real one lacks, and can choose the wrong order."], "structure": {"cell": {"a": 9.717, "c": 6.962}, "sites": [["La", "4d", "1/3", "2/3", 0], ["La", "6g", 0.2611, 0, 0.25], ["Pb", "6g", 0.6175, 0, 0.25]], "relaxed_in": "r²SCAN", "starting_structure": "a calculated one from the Materials Project"}, "values": {"resistivity_300K_microohm_cm": null}, "ground_state": {"method": "r²SCAN", "program": "dft", "energy_above_hull_meV_per_atom": 0, "magnetic_order": "ferromagnetic"}, "notes_on_the_results": {"notes": ["No value is given. PBEsol loses its moments, so the response would be of another state than the ground state's. Either state may be the real one."]}, "run_times": {"this_property": ["PBEsol single point, 2 runs (16 atoms): 70 s (189 k-points) and 75 s (36 k-points, spin-polarised) on 4 vCPUs (Intel Xeon).", "PBEsol single point (16 atoms, 189 k-points, spin-polarised): 79 s on 16 vCPUs (Intel Xeon).", "PBEsol relaxation (16 atoms, 96 k-points, spin-polarised, 9 steps): 2.0 min on 16 vCPUs (Intel Xeon).", "Together these used 64 vCPU-minutes."]}}